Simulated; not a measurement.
{"formula": "CaLaNpO6", "space_group": "P-31c", "property": "refractive index and optical absorption", "method": {"name": "r²SCAN by independent particles, moved to HSE06's gap, without excitons, local fields, phonons or spin–orbit coupling", "program": "dft", "known_error": "In our tests on 54 crystals with direct gaps over 1.2 eV, it missed the refractive index measured below the gap by 3% on average, while Abbe numbers were about a quarter too high, and absorption near the edge was often only half the measured."}, "notes": ["The onsets share the error of HSE06's gap. In our three tests on gaps that end in an empty f level, HSE06 without spin–orbit coupling lay 0 to 1.1 eV above the measured optical gap.", "The remaining notes are on the crystal's structure and ground state.", "Where empty 5f levels set the gap, that in r²SCAN can be far narrower than a hybrid functional's, and we haven't tested it against measurement.", "With spin–orbit coupling a gap in r²SCAN is usually too narrow, so it needn't be nearer the real one than the gap without."], "caution": "Some of these results are doubtful; see the notes after them.", "values": {"refractive_index_at_long_wavelengths": 2.06, "electronic_permittivity": 4.24, "refractive_index_at_589_nm": 2.13, "refractive_index_at_589_nm_by_polarisation": {"across c": 2.16, "along c": 2.07}, "birefringence_at_long_wavelengths": 0.081, "birefringence_at_589_nm": 0.085, "abbe_number": 19, "onset_of_direct_absorption_at_1_per_μm_eV": 3.28, "onset_above_band_gap_eV": 0.27, "onset_of_direct_absorption_at_10_per_μm_eV": 4.16, "direct_absorption_at_589_nm_per_μm": 0, "efficiency_of_an_ideal_solar_cell_0.5_μm_thick_by_direct_absorption_percent": 2.0}, "structure": {"cell": {"a": 5.78, "c": 9.768}, "sites": [["Ca", "2c", "1/3", "2/3", 0.25], ["La", "2b", 0, 0, 0], ["Np", "2d", "2/3", "1/3", 0.25], ["O", "12i", 0.0403, 0.3744, 0.638]], "relaxed_in": "r²SCAN", "starting_structure": "a calculated one from the Alexandria database"}, "ground_state": {"method": "r²SCAN", "program": "dft", "energy_above_hull_meV_per_atom": 74, "magnetic_order": "none"}, "notes_on_the_results": {"notes": ["Every transition is moved up by 1.69 eV, which makes the least direct gap 3.03 eV, as in HSE06. That is also its band gap, to within 0.02 eV.", "The transition across r²SCAN's least direct gap, at Γ, is forbidden or nearly so: its Kane energy 2|p|²/m is under 0.01 eV. No transition at that point up to 3.0 eV higher has a mean Kane energy of 1 eV.", "Some polarisation reaches 1 per μm at 3.16 eV, and at 3.30 eV all of them do, a spread of 0.14 eV. By axis, it is first reached at 3.30 eV across c and 3.16 eV along c.", "Up to 10 eV, the mean ε₂, smoothed by 0.1 eV, has peaks of 5.8 at 4.7 eV, 3.3 at 6.2 eV, 7.4 at 7.4 eV and 5.3 at 8.7 eV.", "Sunlight (AM1.5G) offers 1.8 mA/cm² above the band gap of 3.02 eV, of which a film 500 nm thick on a mirror, with no reflection at its front, absorbs 0.8. With only the radiative loss of a perfect absorber with that gap, a film's efficiency would be 2.0%. That is as uncertain as the absorption near the edge.", "The shift exceeds the gap that it corrects, so the strength of the absorption near the edge is uncertain. With an empty 5f shell, the real absorption can begin far under HSE06's gap. UO₃'s begins about 1 eV under it (Wei et al., Chem. Sci. 16, 6744, 2025), and uranyl salts absorb from 2.5 eV (Skrodzki et al., Sci. Rep. 8, 11629, 2018), though our HSE06 gives UO₂F₂ a gap of 5.0 eV. If p, d or f levels of Np form a band edge, spin–orbit coupling mixes them, which can brighten a weak or forbidden transition, though not one that parity forbids, and can shrink the spread between polarisations. r²SCAN misplaces the f levels of La and Np, so the transitions from or to them are unreliable.", "Spin–orbit coupling, which is left out, narrows the least direct gap by 0.35 eV, and may move the onsets by as much. The Abbe number would be lower, with the edge so near to blue light. A solar cell's efficiency could be far from this one."]}, "run_times": {"this_property": ["HSE06 single point with band energies (18 atoms, 75 k-points, bands at 4 k-points): 2.3 min on 16 vCPUs (Intel Xeon).", "r²SCAN single point with independent-particle optics, 2 runs (18 atoms, 75 k-points): 27 s (1 k-point for the optics, 82 empty bands) and 7.7 min (117 empty bands, k·p interpolation between the k-points) on 4 vCPUs (AMD EPYC).", "Together these used 69 vCPU-minutes."]}}